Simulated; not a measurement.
{"step": "W(CH3)2* → W(CH3)* + CH3*", "face": "tetragonal WSi₂(112)", "about": "Part of a network of reactions for the thermal atomic layer deposition of WSi2 on itself. The slab was cut from the crystal at rev-vdW-DF2's lattice (a = 3.226, c = 7.858 Å), and is 8.4 Å thick, with its lowest 57% of atoms held and Si outermost. In rev-vdW-DF2 it had the lowest surface energy of 19 endings of 9 low-index faces that aren't polar, each in its smallest cell, at chemical potentials midway between those of the film's equilibria with its two neighbouring solids. In rev-vdW-DF2's tests of this slab with Cl, CO and an adatom, a finer k-mesh than the energies' moved an energy of adsorption by up to 0.005 eV (0.3%), a wider cell (where the site was the same) by 0.04 eV (2.4%), and more held layers by 0.09 eV (5.5%), where the percentages are of those energies' mean size. Its outer atoms shift off their symmetric places, in patterns that lie within 0.02 eV a cell of one another. The film is taken to be this form of the crystal, though it may grow in another, or be amorphous.", "method": "Plane-wave PAW DFT in our DFT code. rev-vdW-DF2 made the structures and vibrations, from starts that learned potentials proposed, and r²SCAN+rVV10, optB88-vdW and RPBE are single points on those structures. optB88-vdW is close kin to rev-vdW-DF2, so their agreement shows little, and RPBE has no dispersion, so it binds large fragments too weakly. A star marks what is adsorbed. Each fragment is alone in its cell on a clean face, where a film that grows is crowded and rough. Energies are electronic, with no zero-point energy unless they say so. The slab is W24Si60, with its lowest 48 atoms held, in a cell of 1.24 nm² by 25 Å, with a dipole correction. Its k-mesh is 2×2 shifted for structures and 3×3 for energies, which are extrapolated from a Gaussian smearing of 0.2 eV. Each energy had a search for lower electronic states. rev-vdW-DF2's also tested for a magnet, and the other methods have spin only where it found one. Wavenumbers are with the slab held still, so by the reduced mass the stretch of a bond to one of its atoms is too low, by up to about half where that atom is much the lighter. Reactants and products are each at their lowest found, and apart, from runs that aren't among those timed here. Atoms count as bonded within 1.22 times the sum of their covalent radii plus 0.1 Å, and hollows of different stacking aren't told apart.", "search": "The learned potential PET-MAD began 18 scans and 40 guesses with the bonds half made, and refined the lowest, which it also tried at 24 other places. Another learned potential climbed from 32 copies of the lowest tops. DFT tried 2 of the lowest paths, and a lower one may exist. Moves between sites and conformers are taken to be faster than the step. One calculator jumped between all these structures, which is the likely cause of any warning on its trajectory's energy.", "known_errors": ["Against 15 barriers of small molecules on Ru, Rh, Ir and NiAl, derived from measurements (three are those of functionals that match molecular beams, one of them RPBE), the mean absolute error was 0.41 eV (46% of the mean size) in rev-vdW-DF2, 0.50 (55%) in r²SCAN+rVV10, 0.35 (39%) in optB88-vdW and 0.16 (18%) in RPBE. On average rev-vdW-DF2 put the 7 from the gas 0.56 eV (77%) too low, the 5 splittings on the surface 0.29 eV (31%) too low and the 3 recombinations 0.28 eV (22%) too high. In rev-vdW-DF2, 29 differences between them of over 0.2 eV (0.87 on average) were 58% off, and 86% had the right sign. So rev-vdW-DF2 missed our pass mark (0.2 eV and 25%, with differences under 50% off and 85% right in sign). RPBE met it. Trends between faces are barely tested. No measured case had a halogen, a precursor or a large ligand, or was on Mo or a silicide.", "In all 26 whole reactions that were checked against tabulated enthalpies (of metal halides, carbonyls and RuO₄), all four methods put the way from the gaseous precursor to the film too far uphill, by a mean 1.6 to 1.9 eV a molecule (47% to 57% of the mean size). Their spread doesn't show this error, and how it's shared among the steps is unknown.", "A random 162 steps were searched again on PET-MAD alone, about three times as hard and from another seed. In rev-vdW-DF2 its top was over 0.1 eV lower (about 14% of a typical barrier) in 24, and that much higher in 11. Only 10 of the lower ones were converged saddles that lead to the products, and those were at most 0.5 eV lower.", "As a test of the program alone, VASP made r²SCAN+rVV10 single points on the same structures for 1099 steps of smaller fragments without spin. Its barriers differed from our DFT code's by a mean 0.004 eV (0.6% of their mean size), and by at most 0.03."], "outcome": "On the lowest proposed path DFT found no saddle, and its start relaxed straight to the products. The top is no stationary point: DFT relaxed it with its reacting coordinates held where PET-MAD's path was highest, and with springs on any other bond within the adsorbate that was about to part.", "top_above_the_reactants_eV": {"r²SCAN+rVV10": 0.0, "optB88-vdW": -0.14, "RPBE": -0.23}, "reaction_energy_eV": {"rev-vdW-DF2": -0.57, "r²SCAN+rVV10": -0.51, "optB88-vdW": -0.64, "RPBE": -0.84, "range": "0.33 eV, 52% of their mean size (0.13 eV without RPBE)", "signs": "agree"}, "rates": {"about": "By transition-state theory, at kT/h over the highest in free energy of the top and the two sides, with no tunnelling, diffusion or count of equivalent paths. Where two fragments meet, a constant is per site, and is to be multiplied by both coverages. The adsorbate's atoms vibrate harmonically on a rigid slab, with imaginary modes and those under 50 cm⁻¹ raised to that, which understates the entropy of what is loosely bound.", "°C": [200, 300, 400], "forward": "In every method its free energy only falls, so it's at the theory's ceiling of kT/h, about 1e13 per s.", "backward": {"rev-vdW-DF2_zero_point_change_to_the_top_eV": -0.01, "rev-vdW-DF2_prefactor_over_the_top_at_300_°C_per_s": "1.8e+12", "log10_rate_constant_per_s": {"rev-vdW-DF2": [5.2, 6.3, 7.1], "r²SCAN+rVV10": [5.8, 6.8, 7.5], "optB88-vdW": [4.5, 5.7, 6.6], "RPBE": [2.4, 4.0, 5.1], "range": [3.4, 2.8, 2.4], "range_without_RPBE": [1.3, 1.1, 0.9]}}}, "in_rev-vdW-DF2": {"apart": {"W(CH3)2*": "W to 5 Si and 2 W; C to 1 Si (×2)", "W(CH3)*": "W to 5 Si and 2 W", "CH3*": "C to 1 Si"}, "along_the_path": {"top": {"eV_against_the_top_on_the_structures_mesh": 0.0, "parting_W1–C2_Å": 3.16, "bonded": "W to 5 Si and 2 W; C to 1 Si"}, "after": {"eV_against_the_top_on_the_structures_mesh": -0.08, "parting_W1–C2_Å": 3.51, "bonded": "W to 5 Si and 2 W; C to 1 Si"}}, "at_the_top": {"bonds_to_the_slab_Å": {"W1–Si(s)": [2.46, 2.47, 2.55, 2.58, 2.62], "W1–W(s)": [3.15, 3.22], "C2–Si(s)": [1.92]}, "own_bonds_Å": {"C2–H3": 1.1, "C2–H4": 1.1, "C2–H5": 1.1, "W1–C6": 2.14, "C6–H7": 1.11, "C6–H8": 1.1, "C6–H9": 1.1}, "bader_charge_e": -0.6, "bader_charges_e": {"W1": 0.45, "C2": -0.68, "H3": 0.02, "H4": 0.03, "H5": -0.0, "C6": -0.45, "H7": -0.01, "H8": 0.02, "H9": 0.01}, "work_function_eV": {"clean": 4.63, "with_it": 4.36}, "d_band_centre_of_the_bonded_atoms_when_clean_eV": -0.31, "largest_move_of_a_slab_atom_Å": 0.39, "wavenumbers_cm-1": "45 74 100 103 119 137 155 161 183 443 484 510 538 693 724 1125 1212 1350 1366 1382 1391 2864 2920 2964 2984 3000 3021", "structure_Å": "W1 0.00 0.00 0.73; C2 0.95 -2.68 2.10; H3 1.92 -3.18 2.30; H4 0.13 -3.33 2.44; H5 0.94 -1.76 2.70; C6 -0.26 0.64 2.75; H7 0.76 0.58 3.19; H8 -0.60 1.69 2.84; H9 -0.93 0.02 3.37; Si(s) 0.01 -0.09 -1.85; W(s) -0.77 2.35 -1.21; W(s) 2.44 -0.88 -1.18; Si(s) 1.60 1.51 -0.37; Si(s) -1.56 -1.71 -0.49; Si(s) -2.26 0.69 0.00; Si(s) 0.79 -2.37 0.22"}}, "notes": ["Another path has a saddle in rev-vdW-DF2, at +0.83 eV from this top.", "In rev-vdW-DF2, optB88-vdW, RPBE the top lies below the reactants or the products, so the barrier is only the rise to the higher of those."], "run_times": ["a search for a fragment's poses with the learned potential PET-MAD (93 atoms): 675 s on 16 vCPUs (AMD EPYC).", "a search for a step's saddles with the learned potential PET-MAD (93 atoms): 1,194 s on 16 vCPUs (AMD EPYC).", "rev-vdW-DF2 search for a saddle and its ends in our DFT code, with the learned potential PET-MAD choosing the steps, 2 runs (93 atoms): 272 to 1,051 s each on 16 vCPUs (AMD EPYC).", "rev-vdW-DF2 relaxation of a slab in our DFT code (84 atoms): 26 s on 16 vCPUs (AMD EPYC).", "rev-vdW-DF2 single point on a slab in our DFT code, with a search for lower electronic states, 3 runs (84 to 93 atoms): 16 to 312 s each on 16 vCPUs (AMD EPYC).", "r²SCAN+rVV10 single point on a slab in our DFT code, with a search for lower electronic states, 2 runs (84 to 93 atoms): 82 to 157 s each on 16 vCPUs (AMD EPYC).", "optB88-vdW single point on a slab in our DFT code, with a search for lower electronic states, 2 runs (84 to 93 atoms): 29 to 84 s each on 16 vCPUs (AMD EPYC).", "RPBE single point on a slab in our DFT code, with a search for lower electronic states, 2 runs (84 to 93 atoms): 19 to 54 s each on 16 vCPUs (AMD EPYC).", "searches for saddles and their ends with a learned potential, and not DFT (93 atoms): 50 s on one shared H100.", "rev-vdW-DF2 force constants of an adsorbate by finite differences in our DFT code, 2 runs (93 atoms): 446 to 474 s each on 16 vCPUs (AMD EPYC)."]}